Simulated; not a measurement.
{"formula": "NdNiO3", "space_group": "Pnma", "property": "plasma frequency and Fermi velocity", "method": {"name": "r²SCAN+U (U = 2.4 eV on Ni)", "program": "Our DFT code and BoltzTraP2 26.3.1", "known_error": "In our tests on 28 metals, its plasma frequencies missed the measured ones by 13% in the median and were mostly too high, most of all in the magnets Fe and FeSn, at 1.7 and 2.6 times the measured."}, "notes": ["BoltzTraP2 interpolated the bands from 7680 irreducible k-points. The sums over the Fermi surface are at 300 K, without spin–orbit coupling. The plasma frequency is Drude's, unscreened. All electrons are taken to have one mean free path λ, which isn't calculated. Correlations that make electrons heavier are left out.", "These figures depend on the U, and this method can leave a real Mott insulator metallic.", "These are the figures of the magnetic order that is given, and can change much with that order.", "The remaining notes are on the crystal's structure and ground state.", "Nd is calculated as trivalent, with its 4f electrons held in the core, so their moment and levels are left out. Its PAW file is pslibrary's, regenerated with an added f projector that was set by agreement with VASP.", "r²SCAN+U can choose the wrong magnetic order, or give one to a crystal that really has none."], "caution": "The crystal's structure or ground state is in some doubt; see the notes after the results.", "structure": {"cell": {"a": 5.407, "b": 7.635, "c": 5.4}, "sites": [["Nd", "4c", 0.0398, 0.25, 0.4915], ["Ni", "4a", 0, 0, 0], ["O", "4c", 0.4905, 0.25, 0.5727], ["O", "8d", 0.2167, 0.5395, 0.7178]], "relaxed_in": "r²SCAN+U (U = 2.4 eV on Ni)", "starting_structure": "a measured one from the Crystallography Open Database"}, "values": {"plasma_frequency_eV": 2.64, "rms_fermi_velocity_1e5_m_per_s": 4.87, "resistivity_times_mean_free_path_1e-16_ohm_m2": 37.3, "lowest_plasma_frequency_eV": 2.62, "highest_plasma_frequency_eV": 2.66, "resistivity_times_mean_free_path_along_best_axis_1e-16_ohm_m2": 36.8, "resistivity_times_mean_free_path_along_worst_axis_1e-16_ohm_m2": 38.2, "spin_polarisation_of_current_percent": 100}, "ground_state": {"method": "r²SCAN+U", "program": "our DFT code", "energy_above_hull_meV_per_atom": 0, "magnetic_order_without_4f_moments": "ferromagnetic"}, "notes_on_the_results": {"notes": ["The plasma frequency is 2.66 eV along a, 2.65 along c and 2.62 along b, with a root mean square of 2.64.", "The resistivity times λ is 36.8 × 10⁻¹⁶ Ω m² along c, 37.0 along a and 38.2 along b, with a harmonic mean of 37.3.", "The mean plasma frequency is 2.64 eV for the majority spin and 0.00 eV for the minority spin, which add in squares. In these sums the two spins have 0.13 and 0.00 states per eV and atom. With one relaxation time, the current's spin polarisation is 100%, in favour of the majority spin.", "The remaining notes are on the crystal's structure and ground state.", "The crystal comes out as a metal with its U, which suits insulators: a U favours moments, and an order of charges or orbitals that would open a gap can be missed."]}, "run_times": {"this_property": ["Our DFT code, r²SCAN+U single point with band energies, 36 runs (20 atoms, 392 k-points, spin-polarised): from 31 s (bands at 72 k-points) to 87 s (bands at 402 k-points) on 16 vCPUs (AMD EPYC), summing to 38 min.", "BoltzTraP2, band interpolation and Boltzmann transport, 5 runs (20 atoms, 8 bands): from 4 s (72 irreducible k-points) to 52 s (2,817 irreducible k-points) on 4 vCPUs (AMD EPYC), summing to 77 s.", "BoltzTraP2, band interpolation and Boltzmann transport (20 atoms, 8 bands, 7,680 irreducible k-points): 3.1 min on 32 vCPUs (AMD EPYC).", "Together these used 12 vCPU-hours."]}}